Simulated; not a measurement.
{"formula": "La2PdCu3Zn4", "space_group": "P-4m2", "property": "optical response and colour of a metal", "method": {"name": "r²SCAN", "program": "dft", "known_error": "In our tests on 21 metals, its reflectance near 633 nm missed the measured one by 4 percentage points in the median, but by 19 to 28 in copper, TiN and AuAl₂, and in an earlier test by 38 in VN."}, "notes": ["The spectrum is that of independent particles, without local fields or spin–orbit coupling. The free electrons' damping isn't calculated, but taken as 0.1 eV. The transitions between bands are smeared by 0.1 eV, and their lifetimes, which would smooth peaks and dips, are left out.", "A reflectance is a flat surface's at normal incidence, and the colour is that of its mirror reflection in daylight. They and ε are means over polarisations. The film is free-standing and has that mean ε, and the sunlight is AM1.5G. The sphere is far smaller than the wavelength, and a value for a range is a mean over photon energy.", "r²SCAN puts the filled d bands of Cu too high, so any transitions from them begin too low, in a true metal by some tenths of an eV. r²SCAN misplaces the f levels of La, so the transitions from or to them are unreliable.", "The lowest plasmon is taken as the first energy at which ε₁ rises through zero with an ε₂ under 2, or under 5 if that zero is sharp. The strongest peak of energy loss can lie far higher. Over 8 eV ε₁ often grazes zero, so the plasmon can be many eV wide, and another zero could have counted. Its energy hasn't been tested against measurement."], "values": {"unscreened_plasma_energy_of_free_electrons_eV": 4.02, "least_unscreened_plasma_energy_over_polarisations_eV": 3.13, "polarisation_of_plasmon_and_onset": "across c", "lowest_plasmon_eV": 11.83, "interband_onset_eV": null, "reflectance_percent": {"450 nm": 54, "550 nm": 65, "633 nm": 72, "650 nm": 72}, "permittivity_at_633_nm": {"ε1": -13, "ε2": 13}, "interband_ε2": {"0.5 eV": 125, "0.75 eV": 74, "1 eV": 45, "1.25 eV": 32, "1.5 eV": 21, "2 eV": 12, "3 eV": 8.0, "5 eV": 5.3}, "plasmonic_quality_−ε1/ε2_at_633_nm": 1.0, "colour_CIELAB": {"L*": 85, "a*": 0, "b*": 10, "C*": 10}, "sunlight_absorbed_by_an_opaque_piece_percent": 30, "daylight_through_a_10_nm_film_percent": 34, "width_of_hyperbolic_range_eV": 0.0, "absorption_of_a_small_sphere_in_water_um2_per_um3": {"400 to 700 nm": 26, "700 to 1350 nm": 3.7}, "mean_interband_ε2_from_800_to_2500_nm": 53}, "structure": {"cell": {"a": 4.384, "c": 9.595}, "sites": [["La", "2g", 0, 0.5, 0.2465], ["Pd", "1a", 0, 0, 0], ["Cu", "1b", 0.5, 0.5, 0], ["Cu", "2g", 0, 0.5, 0.6192], ["Zn", "1c", 0.5, 0.5, 0.5], ["Zn", "1d", 0, 0, 0.5], ["Zn", "2g", 0, 0.5, 0.872]], "relaxed_in": "r²SCAN", "starting_structure": "a calculated one from the Alexandria database"}, "ground_state": {"method": "r²SCAN", "program": "dft", "energy_above_hull_meV_per_atom": 67, "magnetic_order": "none"}, "notes_on_the_results": {"notes": ["The free electrons' plasma energy is 4.02 eV (4.4 across c and 3.1 along c). The plasmon is given for light polarised across c, where the crystal conducts best. With the transitions between bands, the lowest plasmon lies at 11.83 eV, where that polarisation's ε₁ rises through zero and ε₂, with the free electrons' part, is 0.85.", "For light polarised across c, the ε₂ of the transitions between bands is already over 1 at 0.3 eV, the lowest energy that is looked at, so no onset is given. A clear window, in which it stays under 1 just above the plasmon, is looked for only where the plasmon lies under 5 eV.", "At 633 nm, depending on the polarisation, it reflects 71% across c and 74% along c, a contrast of 3 points.", "The absorption of a small sphere of it in water has no strong, clear peak between 0.5 and 5 eV, but rises to 94 μm² per μm³ by 5 eV. The sphere's plasmon needs ε₁ near −3.5 and a small ε₂."]}, "run_times": {"this_property": ["r²SCAN single point with independent-particle optics (10 atoms, 294 k-points, 147-point k-mesh for the optics, 160 bands, k·p interpolation between the k-points): 3.0 min on 4 vCPUs (Intel Xeon)."]}}